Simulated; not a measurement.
{"formula": "Ca4Bi2O9", "space_group": "P-3c1", "property": "large polarons", "method": {"name": "r²SCAN, by Fröhlich's model and Feynman's solution of it, from the band masses, the Born charges and the vibrations at Γ", "program": "dft", "known_error": "In our tests on six simple semiconductors and halides, the electrons' coupling lay within 20% of the value that follows from measurements in five (listed by Devreese, arXiv:cond-mat/0004497) and was half of it in CuCl (whose measured phonon we took from memory), and holes, edges of d or f bands and compounds of Pb, Bi or Po weren't tested."}, "notes": ["Spin–orbit coupling is left out. Where an edge is made of the levels of Bi, other than s levels, it can change that carrier's mass severalfold, and the other values change with the mass.", "Masses are in electron masses, at the polar phonons' energy from each band edge, and α is the Fröhlich coupling. The model leaves out short-range forces, which can trap a carrier whatever its α.", "The remaining notes are on the crystal's structure and ground state.", "The gap in r²SCAN is typically 20 to 30% too narrow, by our tests."], "values": {"electron_frohlich_coupling": 1.66, "electron_polaron_binding_meV": 107, "electron_polaron_mass_m_e": 0.73, "hole_frohlich_coupling": 4.21, "hole_polaron_binding_meV": 284, "hole_polaron_mass_m_e": 14, "mean_longitudinal_polar_phonon_meV": 63}, "structure": {"cell": {"a": 5.753, "c": 15.122}, "sites": [["Ca", "4d", "1/3", "2/3", 0.0227], ["Ca", "4d", "1/3", "2/3", 0.3075], ["Bi", "4c", 0, 0, 0.1451], ["O", "6f", 0.2689, 0, 0.25], ["O", "12g", 0.0387, 0.3432, 0.9125]], "relaxed_in": "r²SCAN", "starting_structure": "a calculated one from the Alexandria database"}, "ground_state": {"method": "r²SCAN", "program": "dft", "energy_above_hull_meV_per_atom": 7, "magnetic_order": "none"}, "notes_on_the_results": {"notes": ["ε∞ is 4.05 and ε₀ is 11.1, and 1/ε∞ − 1/ε₀, as a mean over directions, is 0.156. The longitudinal polar modes that screen most lie between 40 and 76 meV.", "Electrons, at Γ: the conductivity mass is 0.54, and α uses ⟨√m⟩² = 0.51. Summed over the polar modes, α is 1.66, and with a mean phonon of 63 meV the length √(ħ/2mω) is 10.8 Å. The polaron is bound by 107 meV, and its mass is 0.73.", "Holes, at M: the conductivity mass is 3.9, and α uses ⟨√m⟩² = 3.4. Summed over the polar modes, α is 4.21, and with a mean phonon of 63 meV the length √(ħ/2mω) is 4.2 Å. The polaron is bound by 284 meV, and its mass is 14. With the band's anisotropy, the coupling adds to the polaron's mass, to first order, as α = 5.07 would in a round band. By direction and band, the masses run from about 1.5 to 12 or more, so one mass stands for them only roughly. So heavy a carrier, with so short a length, may really be a small polaron, which this model doesn't describe. The band is no ellipsoid, and by a rough estimate its warping could change the polaron's mass by a tenth to a fifth.", "Each band within 0.12 eV of an edge is calculated out to 0.4 Å⁻¹ from it, and interpolated smoothly between the calculated directions. The conductivity mass is from the carriers' mean squared speed in those bands, by Boltzmann's weights. Their kT is set to two fifths of the phonons' energy, so that a parabolic band's current would be carried at that energy.", "For the coupling and the range of masses, a band is taken as a parabola in each direction, which understates α and the polaron's mass where it flattens further out. Where it doesn't reach the phonons' energy, the parabola is fitted where it comes nearest to that, and is rough. In the coupling, a split-off band counts by its Boltzmann factor at 300 K, or is left out if it's over 0.04 eV away and flat in some direction. A polaron's mass is the conductivity mass times the factor that Feynman's whole solution gives for the ellipsoid that best fits its band.", "The remaining notes are on the crystal's structure and ground state.", "The crystal lies 7 meV per atom above another structure of this formula, one built by analogy with a form of Ca₄Nb₂O₉, in space group P2_1/c."]}, "run_times": {"this_property": ["r²SCAN DFPT Γ-point phonons, permittivity and Born charges with their ground state (30 atoms, 50 k-points, further k-points of its own for the field's response): 6.2 min on 16 vCPUs (AMD EPYC).", "r²SCAN single point with band energies, 4 runs (30 atoms, 36 k-points): from 8 s (bands at 11 k-points) to 27 s (bands at 98 k-points) on 16 vCPUs (AMD EPYC), summing to 66 s.", "r²SCAN single point with band energies, 2 runs (30 atoms, 36 k-points): 16 s (bands at 1 k-point) and 2.9 min (bands at 169 k-points) on 4 vCPUs.", "Together these used 2.2 vCPU-hours."]}}